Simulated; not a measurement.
{"formula": "RbH2SeI", "space_group": "Pmma", "property": "spin–orbit splittings at the band edges", "method": {"name": "r²SCAN with spin–orbit coupling", "program": "dft", "known_error": "In our tests on 11 semiconductors with no atom heavier than tellurium, r²SCAN's split-off energies were typically 5% under the measured ones (in Carrier and Wei, arXiv:cond-mat/0403409), while its gaps are usually too narrow, and its spin splittings have had only one test against measurement (Sakano et al., arXiv:1205.3005)."}, "notes": ["The bands, and so the gap, were made self-consistent with spin–orbit coupling, with no atom moved.", "The crystal has an inversion, which with time reversal keeps every level twofold, so no band's spins are split.", "The remaining notes are on the crystal's structure and ground state.", "The gap in r²SCAN+rVV10 is typically 20 to 30% too narrow, by our tests.", "With spin–orbit coupling a gap in r²SCAN+rVV10 is usually too narrow, so it needn't be nearer the real one than the gap without."], "caution": "The crystal's structure or ground state is in some doubt; see the notes after the results.", "structure": {"cell": {"a": 9.832, "b": 5.41, "c": 5.874}, "sites": [["Rb", "2a", 0, 0, 0], ["H", "4k", 0.25, 0.1976, 0.3616], ["Se", "2e", 0.25, 0, 0.5369], ["I", "2f", 0.25, 0.5, -0.0125]], "relaxed_in": "r²SCAN+rVV10", "starting_structure": "a calculated one, made by putting other elements into a structure from the Materials Project or the Crystallography Open Database and relaxing it with the learned potential PET-OMat"}, "values": {"r²SCAN_gap_without_the_coupling_eV": 4.13, "r²SCAN_gap_with_the_coupling_eV": 3.94, "valence_top_at": "Γ", "conduction_bottom_at": "Γ", "valence_spin_splitting_meV": 0, "valence_spin_splitting_coefficient_α_eV_Å": 0, "conduction_spin_splitting_meV": 0, "conduction_spin_splitting_coefficient_α_eV_Å": 0}, "ground_state": {"method": "r²SCAN+rVV10", "program": "dft", "energy_above_hull_meV_per_atom": 35, "magnetic_order": "none"}, "notes_on_the_results": {"notes": ["Without the coupling, neither edge is a threefold level that lies clear of the other bands, so no split-off energy is given.", "The remaining notes are on the crystal's structure and ground state.", "The crystal's relaxation moved far from the starting structure."]}, "run_times": {"this_property": ["r²SCAN single point, 2 runs (10 atoms): 9 s (120 k-points) and 17 s (36 k-points) on 4 vCPUs.", "r²SCAN single point with band energies (10 atoms, 36 k-points, bands at 72 k-points): 7 s on 16 vCPUs (Intel Xeon).", "r²SCAN single point with band energies (10 atoms, 36 k-points, bands at 4 k-points): 8 s on 4 vCPUs (AMD EPYC).", "r²SCAN+SOC single point with band energies (10 atoms, 36 k-points, with a search for the band edges over many further k-points): 7 s on 16 vCPUs (AMD EPYC).", "Together these used 6.0 vCPU-minutes."]}}